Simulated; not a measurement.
{"fragment": "BN", "formula": "BN", "face": "C54-TiSi₂(111)", "about": "Part of a survey of atoms and small clusters of C, B, Si and P, some with N or O, which a precursor or co-reactant might leave in the thermal atomic layer deposition of TiSi2 on itself. The slab was cut from the crystal at rev-vdW-DF2's lattice (a = 4.805, b = 8.267, c = 8.541 Å), and is 6.9 Å thick, with its lowest 42% of atoms held and Si outermost. In rev-vdW-DF2 it had the lowest surface energy of 26 endings of 9 low-index faces that aren't polar, each in its smallest cell, at chemical potentials midway between those of the film's equilibria with its two neighbouring solids. In rev-vdW-DF2's tests of this slab with Cl, CO and an adatom, a finer k-mesh than the energies' moved an energy of adsorption by up to 0.01 eV (1.1%), a wider cell (where the site was the same) by 0.006 eV (0.5%), and more held layers by 0.04 eV (3.5%), where the percentages are of those energies' mean size. The film is taken to be this form of the crystal, though it may grow in another, or be amorphous.", "method": "Plane-wave PAW DFT. rev-vdW-DF2 made the structures and vibrations, from starts that learned potentials proposed, and r²SCAN+rVV10, optB88-vdW and RPBE are single points on those structures. optB88-vdW is close kin to rev-vdW-DF2, so their agreement shows little, and RPBE has no dispersion, so it binds large fragments too weakly. A star marks what is adsorbed. Each fragment is alone in its cell on a clean face, where a film that grows is crowded and rough. Energies are electronic, with no zero-point energy unless they say so. The slab is Ti24Si48, with its lowest 30 atoms held, in a cell of 1.36 nm² by 20 Å, with a dipole correction. Its k-mesh is 2×2 shifted for structures and 3×3 for energies, which are extrapolated from a Gaussian smearing of 0.2 eV. Each energy had a search for lower electronic states. rev-vdW-DF2's also tested for a magnet, and the other methods have spin only where it found one. Free molecules and solids were relaxed in rev-vdW-DF2 too, in cells and meshes of their own, and each method has one cutoff for them and the slab. Atoms count as bonded within 1.22 times the sum of their covalent radii plus 0.1 Å, and hollows of different stacking aren't told apart. Wavenumbers are with the slab held still, so by the reduced mass the stretch of a bond to one of its atoms is too low, by up to about half where that atom is much the lighter.", "search": "The learned potential PET-MAD relaxed 40 starts, which were made by docking it at random sites. It then tried 16 changes to the lowest. Another learned potential relaxed 48 more starts. DFT relaxed 4 of the proposed structures.", "known_errors": ["Against 9 binding energies of H, O and small molecules on Ru, Rh and Ir, derived from measurements, the mean absolute error was 0.33 eV (29% of the mean size) in rev-vdW-DF2, 0.49 (43%) in r²SCAN+rVV10, 0.33 (29%) in optB88-vdW and 0.29 (25%) in RPBE. In rev-vdW-DF2, all of them were too strong. RPBE's error is mostly that of NH₃ and two alkanes, which it binds too weakly or not at all. In rev-vdW-DF2, 7 differences between them of over 0.2 eV (0.61 on average) were 25% off, and 100% had the right sign. So rev-vdW-DF2 missed our pass mark (0.2 eV and 25%, with differences under 50% off and 85% right in sign). Trends between faces are barely tested. No measured case had a halogen, a precursor or a large ligand, or was on Mo or a compound.", "No measured case had B, Si, P, a bare cluster or a C–C scission, and the error in an energy of formation grows with each atom.", "A random 75 early fragments were searched again, about three times as hard and from another seed. In rev-vdW-DF2 that found a state over 0.1 eV lower (3% of a mean formation energy) in 6 of them, by at most 0.8 eV. The larger ones among them had had about 50 to 65 starts on PET-MAD, where later ones have 112."], "formation_energy_eV": {"reaction": "BH3(g) + NH3(g) → BN* + 3 H2(g)", "rev-vdW-DF2": -1.03, "r²SCAN+rVV10": -0.81, "optB88-vdW": -0.97, "RPBE": -0.28, "range": "0.75 eV, 97% of their mean size (0.22 eV without RPBE)", "signs": "agree"}, "in_rev-vdW-DF2": {"bonded": "B to 2 Si and 3 Ti; N to 1 Si and 2 Ti", "bonds_to_the_slab_Å": {"B1–Si(s)": [2.04, 2.33], "B1–Ti(s)": [2.26, 2.49, 2.5], "N2–Si(s)": [1.75], "N2–Ti(s)": [2.11, 2.21]}, "own_bonds_Å": {"B1–N2": 1.41}, "bader_charge_e": -2.06, "bader_charges_e": {"B1": 0.03, "N2": -2.09}, "work_function_eV": {"clean": 4.68, "with_it": 4.69}, "d_band_centre_of_the_bonded_atoms_when_clean_eV": 1.1, "largest_move_of_a_slab_atom_Å": 1.19, "wavenumbers_cm-1": "258 319 396 473 597 1192", "poses_and_their_eV_above_it_on_the_structures_mesh": [["B to 2 Si and 3 Ti; N to 1 Si and 2 Ti", 0.0], ["B to 3 Si and 2 Ti; N to 2 Si and 2 Ti", 0.12], ["B to 3 Si and 2 Ti; N to 1 Si and 2 Ti", 0.21], ["B to 2 Si and 3 Ti; N to 1 Si and 2 Ti", 0.36]], "structure_Å": "B1 0.00 0.00 -0.19; N2 0.08 -1.40 -0.07; Si(s) -0.89 0.70 -2.21; Ti(s) 1.21 -0.84 -1.89; Ti(s) -1.82 -1.51 -0.99; Ti(s) 0.99 2.15 -0.95; Si(s) -1.11 1.57 0.49; Si(s) 0.26 -3.04 -0.65"}, "notes_on_the_results": {"doubts": ["It moves an atom of the slab by 1.19 Å, so it doesn't simply lie on the face as that was cut."]}, "run_times": ["a search for a fragment's poses with the learned potential PET-MAD (74 atoms): 92 s on 16 vCPUs (AMD EPYC).", "relaxations with a learned potential, and not DFT (74 atoms): 9 s on one shared H100.", "rev-vdW-DF2 relaxation of a slab, 5 runs (72 to 74 atoms): 25 to 107 s each on 16 vCPUs (AMD EPYC, Intel Xeon).", "rev-vdW-DF2 single point on a slab, with a search for lower electronic states, 3 runs (72 to 74 atoms): 29 to 300 s each on 16 vCPUs (AMD EPYC, Intel Xeon).", "r²SCAN+rVV10 single point on a slab, with a search for lower electronic states, 2 runs (72 to 74 atoms): 90 to 105 s each on 16 vCPUs (AMD EPYC).", "optB88-vdW single point on a slab, with a search for lower electronic states, 2 runs (72 to 74 atoms): 30 to 47 s each on 16 vCPUs (AMD EPYC).", "RPBE single point on a slab, with a search for lower electronic states, 2 runs (72 to 74 atoms): 22 to 27 s each on 16 vCPUs (AMD EPYC).", "rev-vdW-DF2 force constants of an adsorbate by finite differences in the DFT code (74 atoms): 195 s on 16 vCPUs (Intel Xeon)."]}